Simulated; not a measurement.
{"formula": "CsSmCdTe3", "space_group": "Cmcm", "property": "refractive index and optical absorption", "method": {"name": "r²SCAN+rVV10 by independent particles, moved to HSE06's gap, without excitons, local fields, phonons or spin–orbit coupling", "program": "our DFT code"}, "notes": ["If p, d or f levels of Te form a band edge, spin–orbit coupling mixes them, which can brighten a weak or forbidden transition, though not one that parity forbids, and can shrink the spread between polarisations. The 4f electrons of Sm are held in the core, so every transition from or to them is missing, and the real crystal can absorb light below these onsets.", "The onsets share the error of HSE06's gap. In our tests on six semiconductors with 4f electrons in the core, HSE06's gap was narrower than the measured one, mostly an edge of absorption, by 0.35 eV on average and by up to 0.6.", "The remaining notes are on the crystal's structure and ground state.", "Sm is calculated as trivalent, with its 4f electrons held in the core, so their moment and levels are left out. Its PAW file is pslibrary's, regenerated with an added f projector that was set by agreement with VASP.", "Sm's empty 4f level may really lie below the conduction band, and narrow the gap.", "The gap in r²SCAN+rVV10 is typically 20 to 30% too narrow, by our tests.", "With spin–orbit coupling a gap in r²SCAN+rVV10 is usually too narrow, so it needn't be nearer the real one than the gap without.", "The ground state's values with spin–orbit coupling are our DFT code's without it, plus the changes that VASP finds in r²SCAN, since our DFT code can't add it with our PAW files that hold 4f electrons in the core."], "caution": "Some of these results are doubtful; see the notes after them.", "values": {"refractive_index_at_long_wavelengths": 2.54, "electronic_permittivity": 6.47, "refractive_index_at_589_nm": 2.85, "refractive_index_at_589_nm_by_polarisation": {"along a": 2.97, "along b": 2.67, "along c": 2.9}, "birefringence_at_long_wavelengths": 0.156, "birefringence_at_589_nm": 0.295, "abbe_number": null, "onset_of_direct_absorption_at_1_per_μm_eV": 2.31, "onset_above_band_gap_eV": 0.15, "onset_of_direct_absorption_at_10_per_μm_eV": 2.82, "direct_absorption_at_589_nm_per_μm": 0, "efficiency_of_an_ideal_solar_cell_0.5_μm_thick_by_direct_absorption_percent": 15.0}, "structure": {"cell": {"a": 4.546, "b": 16.725, "c": 11.901}, "sites": [["Cs", "4c", 0, 0.2521, 0.25], ["Sm", "4a", 0, 0, 0], ["Cd", "4c", 0, 0.5403, 0.25], ["Te", "4c", 0, 0.9352, 0.25], ["Te", "8f", 0, 0.3734, 0.5489]], "relaxed_in": "r²SCAN+rVV10", "starting_structure": "a measured one from the Crystallography Open Database"}, "ground_state": {"method": "r²SCAN+rVV10", "program": "our DFT code", "energy_above_hull_meV_per_atom": 0, "magnetic_order_without_4f_moments": "none"}, "notes_on_the_results": {"notes": ["Every transition is moved up by 0.38 eV, which makes the least direct gap 2.23 eV, as in HSE06. The band gap in HSE06 is 2.15 eV, and without phonons nothing is absorbed between the two.", "The transition across r²SCAN+rVV10's least direct gap, at Γ, is weak: its Kane energy 2|p|²/m is 0.07 eV, as a mean over polarisations (0.20 along a, 0.00 along b and 0.00 along c). The first transition at that point whose mean Kane energy is 1 eV or more lies 0.26 eV higher.", "Some polarisation reaches 1 per μm at 2.28 eV, and at 2.86 eV all of them do, a spread of 0.58 eV. By axis, it is first reached at 2.28 eV along a, 2.49 eV along b and 2.86 eV along c.", "Up to 9 eV, the mean ε₂, smoothed, has peaks of 10 at 3.7 eV, 8.9 at 4.4 eV and 8.9 at 5.1 eV.", "The mean index rises by 0.3321 from 656 to 486 nm, for an Abbe number of 5.6, which doesn't count, since the crystal absorbs at or near those wavelengths.", "Sunlight (AM1.5G) offers 11.5 mA/cm² above the band gap of 2.15 eV, of which a film 500 nm thick on a mirror, with no reflection at its front, absorbs 8.8 by direct transitions. With only the radiative loss of a perfect absorber with that gap, a film's efficiency would be 15.0%.", "Spin–orbit coupling, which is left out, narrows the least direct gap by an estimated 0.24 eV, and may move the onsets by as much. The absorption at 589 nm could then be much stronger.", "The remaining notes are on the crystal's structure and ground state.", "The ground state's band edges weren't searched for again with spin–orbit coupling, so its gap with that may be too wide."], "on_the_method": {"known_error": "We have no test with 4f electrons held in the core, and in our tests on 54 other crystals with direct gaps over 1.2 eV, it missed the refractive index measured below the gap by 3% on average."}}, "run_times": {"this_property": ["Our DFT code, HSE06 single point with band energies (12 atoms, 24 k-points, bands at 3 k-points): 3.4 min on 16 vCPUs (AMD EPYC).", "Our DFT code, r²SCAN+rVV10 single point with independent-particle optics, 2 runs (12 atoms, 48 k-points): 79 s (1 k-point for the optics, 36 empty bands) and 8.1 min (87 empty bands) on 4 vCPUs.", "Together these used 92 vCPU-minutes."]}}